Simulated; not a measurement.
{"formula": "CeRh3B2", "space_group": "P6/mmm", "property": "relaxed structure and formation energy", "method": {"name": "r²SCAN", "program": "dft", "known_error": "On alloys and other crystals with few anions or none in our tests, it missed measured formation enthalpies by 0.05 eV per atom and volumes by 1.5% on average."}, "notes": ["A learned potential took the relaxation's first steps, and DFT finished it. No distortion of lower symmetry was looked for, except any that an order of spins or orbitals brings, so the crystal may be unstable against one.", "The hull is built from a list of measured and predicted phases of these elements, in the same method. Most of those were relaxed by a learned potential and then loosely by DFT, which in a few left the potential's cell as it was.", "In our tests the cohesive energies of 22 transition metals missed by 0.4 eV per atom on average, and a compound carries its elements' errors in proportion.", "The states at the Fermi level are averaged over about 0.1 eV.", "The formation energy is relative to fcc Ce, fcc Rh and α-rhombohedral B.", "Our list of phases has no other structure of this formula, so none was compared.", "r²SCAN leaves the 4f electron of trivalent Ce at the Fermi level, which can make an insulator a metal. A partly filled 4f shell has several states in r²SCAN, and a calculation can end in one that is up to 0.1 eV per atom above the lowest.", "r²SCAN can give a metal moments that are too large, or that the real one lacks, and can choose the wrong order.", "The moment on Ce is the spin alone, without the orbital moment, which opposes the spin and is usually larger."], "caution": "Some of these results are doubtful; see the notes after them.", "values": {"formation_energy_eV_per_atom": -0.761, "energy_above_hull_meV_per_atom": 0, "cohesive_energy_eV_per_atom": 6.21, "band_gap_eV": 0.0, "states_at_fermi_level_per_eV_per_atom": 0.5, "unenhanced_sommerfeld_coefficient_mJ_per_K2_per_mol_of_atoms": 1.18, "density_g_per_cm3": 9.78, "volume_Å3_per_atom": 13.32, "magnetic_order": "ferromagnetic", "kind_of_order_is_decided_in_this_method": false, "net_moment_μB_per_formula_unit": 0.93, "dimensions_of_bonding": 3, "is_polar": false, "nearest_neighbours_Å": {"Rh–B": 2.2, "Ce–Ce": 3.05}, "neighbours": {"Ce": "2 Ce at 3.05 Å, 12 Rh at 3.14 Å and 6 B at 3.18 Å", "Rh": "4 B at 2.20 Å, 6 Rh (4 at 2.75 and 2 at 3.05 Å) and 4 Ce at 3.14 Å", "B": "6 Rh at 2.20 Å and 3 Ce at 3.18 Å"}, "lowest_mixture_of_other_formulas": [{"formula": "Ce2Rh5B4", "space_group": "Fmmm", "share_of_atoms": 0.55, "formation_energy_eV_per_atom": -0.754, "structure_is_by_analogy": true}, {"formula": "Ce2Rh9B6", "space_group": "P6/mmm", "share_of_atoms": 0.283, "formation_energy_eV_per_atom": -0.692, "structure_is_from": "the Materials Project"}, {"formula": "CeRh3B", "space_group": "Pm-3m", "share_of_atoms": 0.167, "formation_energy_eV_per_atom": -0.798, "structure_is_from": "the Materials Project"}], "energy_above_that_mixture_meV_per_atom": -17}, "measured": ["Measured at an unlisted temperature: a = 5.469 Å and c = 3.090 Å (Hsu and Ku, Physical Review B, 1988; COD 1510971). The relaxed volume is 0.2% smaller.", "The measured magnetic order of its Ce atoms is ferromagnetic, at low temperature (quoted by Amorese et al., arXiv:2211.15264, 2022).", "The measured net moment is 0.45 μB per formula unit, in the basal plane, at a low temperature, by magnetic susceptibility (quoted by Amorese et al., arXiv:2211.15264, 2022). In Ce the orbital moment opposes the spin and is often the larger, so the measured moment can't be compared with a calculated spin, and any nearness of the two is chance.", "The measured Curie temperature of its Ce atoms is 115 K (quoted by Amorese et al., arXiv:2211.15264, 2022).", "The measured direction of the moments is in the basal plane (quoted by Raymond et al., arXiv:1007.4919, 2010).", "A real order can be non-collinear, or repeat over a longer distance than any of the few arrangements that are calculated.", "A measured moment includes the orbital part, which a calculation without spin–orbit coupling leaves out.", "Measured: Sommerfeld coefficient 2.67 mJ/(K²·mol of atoms).", "Measured: band gap 0 eV (a metal, no gap).", "Measured: saturation moment per atom 0.067 μB (CeCo3B2 type, 4.2 K).", "Measured: saturation moment per atom 0.06333 μB (4.2 K, magnetization).", "Measured: volume 13.34 Å³/atom (diffraction)."], "structure": {"cell": {"a": 5.503, "c": 3.047}, "sites": [["Ce", "1a", 0, 0, 0], ["Rh", "3g", 0.5, 0, 0.5], ["B", "2c", "1/3", "2/3", 0]], "relaxed_in": "r²SCAN", "before_relaxation": {"source": "a measured one from the Crystallography Open Database", "space_group": "P6/mmm", "cell": {"a": 5.469, "c": 3.09}, "sites": [["Ce", "1a", 0, 0, 0], ["Rh", "3g", 0.5, 0, 0.5], ["B", "2c", "1/3", "2/3", 0]]}}, "notes_on_the_results": {"notes": ["The relaxed crystal is itself among the listed phases, one from the Materials Project, and the Materials Project or the COD lists a sample in its space group.", "The magnetic order is undecided, since the lowest states are too close to rank with confidence."]}, "run_times": {"relaxation_and_ground_state": ["r²SCAN single point, 10 runs: from 11 s (6 atoms, 637 k-points, light settings) to 61 s (12 atoms, 7×7×7 k-mesh, spin-polarised, light settings) on 4 vCPUs (AMD EPYC), summing to 5.5 min.", "r²SCAN single point, 6 runs (spin-polarised): from 28 s (12 atoms, 312 k-points, light settings) to 2.3 min (24 atoms, 192 k-points, light settings) on 16 vCPUs (AMD EPYC), summing to 8.0 min.", "r²SCAN relaxation (6 atoms, 588 k-points, spin-polarised, 6 steps): 94 s on 4 vCPUs (AMD EPYC).", "r²SCAN relaxation, 5 runs (spin-polarised): from 49 s (6 atoms, 1,296 k-points, 5 steps) to 3.4 min (12 atoms, 800 k-points, 5 steps) on 16 vCPUs (AMD EPYC), summing to 8.8 min.", "r²SCAN single point with band energies (6 atoms, 1,600 k-points, bands at 228 k-points, spin-polarised): 31 s on 16 vCPUs (AMD EPYC).", "Together these used 5.1 vCPU-hours."]}}